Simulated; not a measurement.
{"formula": "CrSe2", "space_group": "P-3m1", "property": "one free layer's structure and bands, and the energy to peel it off the crystal", "method": {"name": "r²SCAN+rVV10", "program": "dft", "known_error": "Layers with moments or a Hubbard U are all but untested against measurement, and in our tests of r²SCAN+rVV10 on others its exfoliation energies lay within the wide scatter of measurements for three crystals and 35% under the one measurement for a fourth, and of gapless layers only graphene has been compared, whose work function it put 0.3 eV too low."}, "notes": ["Energies are for each Å² that the layer has in the crystal.", "The layer's values leave out spin–orbit coupling.", "The free layer keeps the order of spins that it has within the crystal, and no other was tried.", "r²SCAN can give a metal moments that the real one lacks, so the layer's may be false, and so may the bands that it has with them.", "The shortest contact between the crystal's layers is Se–Se.", "The layer was relaxed with about 14 Å of vacuum between its images, keeping its symmetry, and wasn't tested for distortions or unstable vibrations. Its cell is converged to about 0.3% by its stress, with any steps made between relaxations in fixed cells.", "The space group and the ground state are the bulk crystal's, as are the sizes of the errors in the later notes, though their warnings about the method hold for the layer too.", "The remaining notes are on the crystal's structure and ground state.", "Without a U, r²SCAN+rVV10 can turn an insulating sulfide or selenide with moments into a metal, as r²SCAN did GaV₄S₈ in our tests, though most such metals had no gap in HSE06 either.", "r²SCAN+rVV10 can give a metal moments that are too large, or that the real one lacks, and can choose the wrong order.", "r²SCAN's large moments on Cr made several metals' volumes over 5% too large in our tests."], "values": {"exfoliation_energy_meV_per_Å2": 29.4, "exfoliation_energy_meV_per_atom": 105, "layer_band_gap_eV": 0.0, "layer_states_at_fermi_level_per_eV_per_atom": 0.59, "layer_work_function_eV": 6.06, "layer_magnetic_order": "ferromagnetic", "layer_net_moment_μB_per_formula_unit": 2.3, "layer_thickness_between_outermost_nuclei_Å": 3.02, "layer_strain_when_freed_percent": -2.5, "layer_spacing_in_the_crystal_Å": 5.67, "shortest_contact_between_layers_Å": 3.46}, "structure": {"free_layer": {"layer_group_in_its_standard_setting": "p-3m1", "cell": {"a": 3.427, "b": 3.427, "gamma": 120.0}, "columns": ["element", "x", "y", "height_Å", "moment_within_its_sphere_μB"], "atoms": [["Cr", 0.0, 0.0, 0.0, 2.63], ["Se", 0.3333, 0.6667, -1.508, -0.2], ["Se", 0.6667, 0.3333, 1.508, -0.2]], "relaxed_in": "r²SCAN+rVV10"}, "bulk_crystal": {"cell": {"a": 3.516, "c": 5.675}, "sites": [["Cr", "1a", 0, 0, 0], ["Se", "2d", "1/3", "2/3", 0.2528]], "relaxed_in": "r²SCAN+rVV10", "starting_structure": "a calculated one from the Materials Project"}}, "ground_state": {"method": "r²SCAN+rVV10", "program": "dft", "energy_above_hull_meV_per_atom": 43, "magnetic_order": "ferromagnetic"}, "run_times": {"this_property": ["r²SCAN+rVV10 single point, 4 runs (3 atoms, spin-polarised): from 11 s (256 k-points, cell with vacuum) to 82 s (3,072 k-points) on 4 vCPUs (Intel Xeon), summing to 2.4 min.", "r²SCAN+rVV10 single point, 3 runs (3 atoms, 3,072 k-points, spin-polarised): 11 to 34 s each on 16 vCPUs (AMD EPYC), summing to 73 s.", "r²SCAN+rVV10 relaxation in a fixed cell, 3 runs (3 atoms, 256 k-points, spin-polarised, cell with vacuum, 4 steps): 21 to 44 s each on 4 vCPUs, summing to 1.8 min.", "r²SCAN+rVV10 relaxation in a fixed cell (3 atoms, 256 k-points, spin-polarised, cell with vacuum, 3 steps): 14 s on 16 vCPUs (AMD EPYC).", "r²SCAN+rVV10 single point with band energies (3 atoms, 256 k-points, bands at 168 k-points, spin-polarised, cell with vacuum): 15 s on 16 vCPUs (Intel Xeon).", "Together these used 44 vCPU-minutes."]}}